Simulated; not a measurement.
{"formula": "Ca2BiF", "space_group": "P4/nmm", "property": "refractive index and optical absorption", "method": {"name": "r²SCAN with spin–orbit coupling, by independent particles, with the shift that would give HSE06's gap without the coupling, and without excitons, local fields or phonons", "program": "dft", "known_error": "In our tests it missed 15 measured gaps of compounds of Tl, Pb or Bi by 0.4 eV on average, mostly too low, and eight refractive indices were 4% too high."}, "notes": ["Each transition is smeared by 0.1 eV, which limits how well an onset is placed.", "The remaining notes are on the crystal's structure and ground state.", "The ground state's two gaps alone don't show whether spin–orbit coupling has inverted the bands.", "Without spin–orbit coupling, the gap in r²SCAN of a compound of Pb, Bi or Po can be far wider than the real one, as it is in PbTe and Bi₂Te₃.", "With spin–orbit coupling a gap in r²SCAN is usually too narrow, unless the bands are inverted, so it needn't be nearer the real one than the gap without."], "caution": "Some of these results are doubtful; see the notes after them.", "structure": {"origin_choice": 2, "cell": {"a": 4.678, "c": 8.857}, "sites": [["Ca", "2a", 0.75, 0.25, 0], ["Ca", "2c", 0.25, 0.25, 0.3498], ["Bi", "2c", 0.25, 0.25, 0.7162], ["F", "2c", 0.25, 0.25, 0.0825]], "relaxed_in": "r²SCAN", "starting_structure": "a calculated one from the Alexandria database"}, "values": {"refractive_index_at_long_wavelengths": 2.73, "electronic_permittivity": 7.48, "refractive_index_at_589_nm": 3.12, "refractive_index_at_589_nm_by_polarisation": {"across c": 3.18, "along c": 3.01}, "birefringence_at_long_wavelengths": 0.122, "birefringence_at_589_nm": 0.165, "abbe_number": null, "onset_of_direct_absorption_at_1_per_μm_eV": 1.56, "onset_above_band_gap_eV": 0.59, "onset_of_direct_absorption_at_10_per_μm_eV": 2.65, "direct_absorption_at_589_nm_per_μm": 5.3, "efficiency_of_an_ideal_solar_cell_0.5_μm_thick_by_direct_absorption_percent": 17.1}, "ground_state": {"method": "r²SCAN", "program": "dft", "energy_above_hull_meV_per_atom": 63, "magnetic_order": "none"}, "notes_on_the_results": {"notes": ["Every transition is moved up by 0.62 eV, which without the coupling would make the least direct gap 1.70 eV, as in HSE06. The coupling narrows r²SCAN's least direct gap by 0.53 eV, to 0.55 eV, which the shift makes 1.17 eV. It narrows r²SCAN's band gap by 0.53 eV, and the same change turns the 1.50 eV in HSE06 into 0.97 eV.", "Direct absorption that is under 1 per μm, but can still matter in a thick piece, begins at the least direct gap of 1.17 eV.", "Some polarisation reaches 1 per μm at 1.54 eV, and at 2.02 eV all of them do, a spread of 0.48 eV. By axis, it is first reached at 1.54 eV across c and 2.02 eV along c.", "Up to 8 eV, the mean ε₂, smoothed by 0.1 eV, has a peak of 12 at 3.6 eV.", "Light of 589 nm lies above the direct gap, so the index there is the real part of a complex one, which we haven't tested and which can change fast with the wavelength. The mean index rises by 0.2286 from 656 to 486 nm, for an Abbe number of 9.3, which doesn't count, since the crystal absorbs at or near those wavelengths.", "Sunlight (AM1.5G) offers 50.0 mA/cm² above the band gap of 0.97 eV, of which a film 500 nm thick on a mirror, with no reflection at its front, absorbs 28.0 by direct transitions. With only the radiative loss of a perfect absorber with that gap, a film's efficiency would be 17.1%. That is as uncertain as the absorption near the edge.", "Without the coupling, by the same functional and shift, absorption would reach 1 per μm at 2.02 eV, which is 0.52 eV above its band gap of 1.50 eV; the spread between polarisations would be 0.35 eV; at 589 nm the absorption would be 3.7 per μm and the index 3.24; a film's efficiency would be 16.4%.", "The shift exceeds the unshifted direct gap with the coupling, so the strength of the absorption near the edge is uncertain.", "The remaining notes are on the crystal's structure and ground state.", "Another structure of this formula, one from Alexandria in space group P2_1/c, lies 49 meV per atom below the crystal."]}, "run_times": {"this_property": ["r²SCAN single point (8 atoms, 75 k-points): 5 s on 4 vCPUs (AMD EPYC).", "HSE06 single point with band energies (8 atoms, 72 k-points, bands at 1 k-point): 13 s on 16 vCPUs (AMD EPYC).", "r²SCAN+SOC single point with band energies (8 atoms, 75 k-points, with a search for the band edges over many further k-points): 7 s on 16 vCPUs (AMD EPYC).", "r²SCAN+SOC ground state and band symmetries (8 atoms, 144 k-points): 29 s on 16 vCPUs (AMD EPYC).", "r²SCAN+SOC single point with independent-particle optics (8 atoms, 144 k-points, 9,216-point k-mesh for the optics, 198 bands): 5.8 min on 16 vCPUs (AMD EPYC).", "r²SCAN single point with independent-particle optics (8 atoms, 144 k-points, 9,216-point k-mesh for the optics, 99 bands): 51 s on 16 vCPUs (AMD EPYC).", "r²SCAN single point with independent-particle optics (8 atoms, 100 k-points, 50-point k-mesh for the optics, 99 bands, k·p interpolation between the k-points): 32 s on 4 vCPUs (AMD EPYC).", "Together these used 2.0 vCPU-hours."]}}